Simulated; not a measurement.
{"formula": "Mn3Ni5", "space_group": "Cmmm", "property": "relaxed structure and formation energy", "method": {"name": "r²SCAN", "program": "dft", "known_error": "On magnetic metals in our tests, it missed measured formation enthalpies by 0.08 eV per atom and volumes by 2% on average. Its competing phases and elements may have used one too. Put on one zero, their energies agreed within 0.13 meV per atom in nine of ten, but about one magnetic run in fifty ended in another state."}, "notes": ["A learned potential took the relaxation's first steps, and DFT finished it. No distortion of lower symmetry was looked for, except any that an order of spins or orbitals brings, so the crystal may be unstable against one.", "The hull is built from a list of measured and predicted phases of these elements, in the same method. Most of those were relaxed by a learned potential and then loosely by DFT, which in a few left the potential's cell as it was.", "In our tests the cohesive energies of 22 transition metals missed by 0.4 eV per atom on average, and a compound carries its elements' errors in proportion.", "The states at the Fermi level are averaged over about 0.1 eV.", "A label such as Mn1 counts that element's sites, in the structure's order.", "The formation energy is relative to antiferromagnetic δ-Mn (lower in r²SCAN than its usual form) and ferromagnetic fcc Ni.", "r²SCAN can give a metal moments that are too large, or that the real one lacks, and can choose the wrong order.", "r²SCAN's large moments on Mn made several metals' volumes over 5% too large in our tests."], "values": {"formation_energy_eV_per_atom": -0.218, "energy_above_hull_meV_per_atom": 29, "cohesive_energy_eV_per_atom": 4.34, "band_gap_eV": 0.0, "states_at_fermi_level_per_eV_per_atom": 0.62, "unenhanced_sommerfeld_coefficient_mJ_per_K2_per_mol_of_atoms": 1.46, "density_g_per_cm3": 8.28, "volume_Å3_per_atom": 11.49, "magnetic_order": "ferrimagnetic", "kind_of_order_is_decided_in_this_method": true, "net_moment_μB_per_formula_unit": 5.9, "dimensions_of_bonding": 3, "is_polar": false, "nearest_neighbours_Å": {"Mn–Ni": 2.49}, "neighbours": {"Mn1": "8 Ni at 2.53 Å and 4 Mn at 2.58 Å [cuboctahedron]", "Mn2": "10 Ni at 2.49 to 2.58 Å and 2 Mn at 2.58 Å [cuboctahedron]", "Ni1": "4 Mn at 2.50 Å and 8 Ni (4 at 2.52 and 4 at 2.53 Å) [cuboctahedron]", "Ni2": "6 Mn (4 at 2.52 and 2 at 2.53 Å) and 6 Ni (2 at 2.53 and 4 at 2.54 Å) [cuboctahedron]", "Ni3": "6 Mn (2 at 2.49, 2 at 2.53 and 2 at 2.58 Å) and 6 Ni (2 at 2.52 and 4 at 2.54 Å) [cuboctahedron]"}, "lowest_mixture_of_other_formulas": [{"formula": "MnNi", "space_group": "Pm-3m", "share_of_atoms": 0.5, "formation_energy_eV_per_atom": -0.292, "structure_is_from": "the Materials Project"}, {"formula": "MnNi3", "space_group": "Pm-3m", "share_of_atoms": 0.5, "formation_energy_eV_per_atom": -0.203, "structure_is_from": "the Materials Project"}], "energy_above_that_mixture_meV_per_atom": 29}, "structure": {"cell": {"a": 7.121, "b": 7.219, "c": 3.577}, "sites": [["Mn", "2a", 0, 0, 0], ["Mn", "4j", 0, 0.2573, 0.5], ["Ni", "2b", 0.5, 0, 0], ["Ni", "4e", 0.25, 0.25, 0], ["Ni", "4h", 0.2513, 0, 0.5]], "relaxed_in": "r²SCAN", "before_relaxation": {"source": "a calculated one from the Alexandria database", "space_group": "Cmmm", "cell": {"a": 7.174, "b": 7.183, "c": 3.565}, "sites": [["Mn", "2a", 0, 0, 0], ["Mn", "4j", 0, 0.2526, 0.5], ["Ni", "2b", 0.5, 0, 0], ["Ni", "4e", 0.25, 0.25, 0], ["Ni", "4h", 0.2512, 0, 0.5]]}}, "notes_on_the_results": {"notes": ["Another structure of this formula, one built by analogy with a form of Mn₃Pd₅, in space group Cmmm too, with much the same sites but 2% larger in volume, lies 12 meV per atom above the crystal."]}, "run_times": {"relaxation_and_ground_state": ["The learned potential PET-OMat, first guess at the structure, which DFT may not use (8 atoms): 7 s on 4 vCPUs (Intel Xeon).", "r²SCAN single point, 16 runs (spin-polarised): from 6 s (8 atoms, 90 k-points) to 1.7 min (16 atoms, 240 k-points, light settings) on 4 vCPUs, summing to 7.8 min.", "r²SCAN single point, 10 runs (spin-polarised): from 10 s (8 atoms, 896 k-points) to 36 s (16 atoms, 256 k-points, light settings) on 16 vCPUs, summing to 3.0 min.", "r²SCAN single point (16 atoms, 256 k-points, spin-polarised, light settings): 3 s on one H100 GPU.", "r²SCAN relaxation, 4 runs (8 atoms, spin-polarised): from 10 s (448 k-points, 2 steps) to 25 s (448 k-points, 7 steps) on 16 vCPUs, summing to 65 s.", "r²SCAN relaxation, 3 runs (8 atoms, spin-polarised): from 26 s (448 k-points, 2 steps) to 70 s (448 k-points, 7 steps) on 4 vCPUs (Intel Xeon 6975P-C), summing to 2.2 min.", "r²SCAN single point (8 atoms, 490 k-points, spin-polarised, light settings): 38 s on 4 vCPUs (AMD EPYC).", "r²SCAN single point with band energies (8 atoms, 1,008 k-points, bands at 372 k-points, spin-polarised): 25 s on 16 vCPUs (Intel Xeon).", "Together these used 1.9 vCPU-hours and 3 s of an H100."]}}